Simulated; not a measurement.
{"formula": "Ca2ZnSn3", "space_group": "P6_3/mmc", "property": "Bader charges", "method": {"name": "r²SCAN, with Bader's analysis of the density", "program": "our DFT code", "known_error": "In our tests on over 100 crystals, our DFT code's and VASP's mean charges of an element differed by 0.01 e in the median, and by about 0.3 e at most, in perchlorates, where our DFT code's match a calculation with all the electrons."}, "notes": ["Sites are numbered by element in the order of the structure's list, and are given only where an element's atoms differ by 0.05 e or more.", "A Bader charge is not an oxidation state: in a salt it's usually smaller, and in an alloy it also counts how the atoms share the space.", "Our own script averages the atoms' charges, and gives any maximum of the density on a bond between two like atoms of a non-metal or metalloid to those atoms.", "Electrons between the atoms, as in an electride, count as an atom's unless the density has a maximum there.", "The values leave out spin–orbit coupling."], "structure": {"cell": {"a": 4.53, "c": 18.634}, "sites": [["Ca", "4e", 0, 0, 0.1376], ["Zn", "2c", "1/3", "2/3", 0.25], ["Sn", "2d", "1/3", "2/3", 0.75], ["Sn", "4f", "1/3", "2/3", 0.0339]], "relaxed_in": "r²SCAN", "starting_structure": "a calculated one, made by putting other elements into a structure from the Materials Project or the Crystallography Open Database and relaxing it with the learned potential PET-OMat"}, "values": {"mean_charges_e": {"Ca": 1.4, "Zn": -0.24, "Sn": -0.85}, "charges_of_unlike_sites_e": {"Sn1": -1.21, "Sn2": -0.67}, "mean_basin_volumes_Å3": {"Ca": 15.7, "Zn": 21.3, "Sn": 37.6}}, "ground_state": {"method": "r²SCAN", "program": "our DFT code", "energy_above_hull_meV_per_atom": 32, "magnetic_order": "none"}, "run_times": {"this_property": ["Our DFT code, r²SCAN single point with Bader charges (12 atoms, 363 k-points): 25 s on 4 vCPUs (AMD EPYC)."]}}